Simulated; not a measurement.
{"formula": "MnSb2Te4", "space_group": "C2/m", "property": "surface energy and band edges", "of": {"face": "(0 0 1)", "terminations": ["Te, with Sb at 0.88 Å, Te at 1.77 Å and Mn at 2.64 Å beneath it as cut", "Te, with Sb at 0.65 Å beneath it as cut"]}, "method": {"name": "r²SCAN+rVV10 on a slab, with HSE06 for the band edges that are marked so", "program": "dft", "known_error": "Magnets with a gap are untested, and on ten faces of other crystals ionisation energies were on average 0.8 eV too low in r²SCAN and 0.4 eV off in HSE06, and up to 1.7 and 1.1 too low."}, "notes": ["The slab was started in the crystal's magnetic order, and no other was tried at the face.", "The moments are sizes, for each element's outermost atoms, however deep those lie. Each is within a sphere whose radius is about 0.4 of its atom's shortest bond, so a change in that bond at the face changes the value by that alone.", "The cut breaks 3.3 Sb–Te (3.31 Å) bonds per nm², for the two new faces together.", "The slab's two sides differ, so its energy and stress are their means, and any pair of numbers is in the order of the terminations.", "The slab's atoms weren't shaken in DFT, so any distortion that orders the orbitals at the face may have been missed. In our tests with a U on six faces whose ions have a choice of orbitals, shaking lowered two surface energies, by 12 and 23%.", "The slab is bare and stoichiometric. A learned potential (PET-OMat) chose its cut and starting positions, from which r²SCAN+rVV10 relaxed it, with its middle held. A reconstruction may have been missed.", "The values leave out spin–orbit coupling.", "The remaining notes are on the crystal's structure and ground state.", "Without a U, the gap in r²SCAN+rVV10 of a compound with moments on an open d shell can be several times too narrow.", "r²SCAN+rVV10 can choose the wrong magnetic order, or give one to a crystal that really has none."], "caution": "The crystal's structure or ground state is in some doubt; see the notes after the results.", "values": {"mean_surface_energy_J_per_m2": 0.23, "ionisation_energy_eV": [4.78, 4.57], "electron_affinity_eV": [4.06, 3.85], "ionisation_energy_hse06_eV": [4.94, 4.71], "electron_affinity_hse06_eV": [3.95, 3.72], "mean_tensile_surface_stress_averaged_over_directions_N_per_m": 0.1, "outer_atoms_move_out_from_slab_middle_A": [{"Te": 0.04}, {"Te": 0.07}], "moment_within_spheres_of_topmost_atoms_μB": [{"Mn": 4.4}, {"Mn": 4.38}], "their_moment_within_spheres_in_the_crystal_μB": [{"Mn": 4.39}, {"Mn": 4.36}]}, "structure": {"cell": {"a": 14.109, "b": 4.247, "c": 16.138, "beta": 115.37}, "sites": [["Mn", "2a", 0, 0, 0], ["Mn", "2d", 0, 0.5, 0.5], ["Sb", "4i", 0.1507, 0, 0.3789], ["Sb", "4i", 0.2229, 0, 0.8666], ["Te", "4i", 0.1571, 0, 0.5601], ["Te", "4i", 0.1601, 0, 0.1777], ["Te", "4i", 0.3866, 0, 0.0476], ["Te", "4i", 0.4906, 0, 0.3187]], "relaxed_in": "r²SCAN+rVV10", "starting_structure": "a guess, made by putting other elements into another crystal's structure, and relaxing or resizing it with learned potentials", "slab": {"atoms": 56, "thickness_A": 29.2, "surface_cell": {"a": 4.25, "b": 14.11, "gamma": 90.0}}}, "ground_state": {"method": "r²SCAN+rVV10", "program": "dft", "energy_above_hull_meV_per_atom": 15, "magnetic_order": "antiferromagnetic"}, "notes_on_the_results": {"notes": ["The remaining notes are on the crystal's structure and ground state.", "Another structure of this formula, one built by analogy in space group R-3m, lies 7 meV per atom below the crystal."]}, "run_times": {"this_property": ["The learned potential PET-OMat, first guess at the structure, which DFT may not use (28 atoms): 10 s on 4 vCPUs (Intel Xeon).", "The learned potential PET-OMat, screening and relaxations of candidate slabs, 4 runs: from 83 s (at most 96 atoms, 1 face) to 5.0 min (at most 96 atoms, 13 faces) on 16 vCPUs, summing to 11 min.", "r²SCAN+rVV10 single point, 11 runs (spin-polarised): from 17 s (28 atoms, 42 k-points) to 11 min (112 atoms, 7 k-points, cell with vacuum) on 16 vCPUs, summing to 32 min.", "r²SCAN+rVV10 single point, 3 runs (26 k-points, spin-polarised, cell with vacuum): from 14 min to 16 min (both of those: 112 atoms) on 32 vCPUs (Intel Xeon), summing to 45 min.", "r²SCAN+rVV10 relaxation in a fixed cell, 5 runs (spin-polarised, cell with vacuum): from 82 s (28 atoms, 12 k-points, 5 steps) to 5.8 min (84 atoms, 4 k-points, 7 steps) on 16 vCPUs, summing to 16 min.", "r²SCAN+rVV10 relaxation in a fixed cell, 2 runs (spin-polarised, cell with vacuum): 7.1 min (140 atoms, 4 k-points, 8 steps) and 12 min (112 atoms, 9 k-points, 7 steps) on 32 vCPUs (Intel Xeon).", "r²SCAN+rVV10 single point with band energies, 4 runs (spin-polarised): from 9 s (28 atoms, 15 k-points, bands at 1 k-point) to 15 min (140 atoms, 4 k-points, bands at 14 k-points, cell with vacuum) on 16 vCPUs, summing to 25 min.", "HSE06 single point with band energies (28 atoms, 4 k-points, bands at 6 k-points, spin-polarised): 80 s on 32 vCPUs (Intel Xeon).", "PBEsol+U single point (28 atoms, 4 k-points, spin-polarised): 18 s on 4 vCPUs (AMD EPYC).", "HSE06 single point, 2 runs (28 atoms, spin-polarised): 48 s (4 k-points) and 6.5 min (8 k-points, cell with vacuum) on 16 vCPUs.", "Together these used 59 vCPU-hours.", "These runs were for 4 cuts of its faces together."]}}